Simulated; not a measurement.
{"formula": "VP4", "space_group": "C2/m", "property": "relaxed structure and formation energy", "method": {"name": "r²SCAN", "program": "dft", "known_error": "On magnetic metals in our tests, it missed measured formation enthalpies by 0.08 eV per atom and volumes by 2% on average. Its competing phases and elements may have used any of our builds. Put on one zero, their energies agreed within 0.13 meV per atom in nine of ten, but about one magnetic run in fifty ended in another state."}, "notes": ["A learned potential took the relaxation's first steps, and DFT finished it. No distortion of lower symmetry was looked for, except any that an order of spins or orbitals brings, so the crystal may be unstable against one.", "The hull is built from a list of measured and predicted phases of these elements, in the same method. Most of those were relaxed by a learned potential and then loosely by DFT, which in a few left the potential's cell as it was.", "In our tests the cohesive energies of 22 transition metals missed by 0.4 eV per atom on average, and a compound carries its elements' errors in proportion.", "The states at the Fermi level are averaged over about 0.1 eV.", "A label such as P1 counts that element's sites, in the structure's order.", "The formation energy is relative to bcc V and black P (measured enthalpies usually start from red P or else from white P, which lies higher).", "r²SCAN can give a metal moments that are too large, or that the real one lacks, and can choose the wrong order."], "values": {"formation_energy_eV_per_atom": -0.396, "energy_above_hull_meV_per_atom": 50, "cohesive_energy_eV_per_atom": 4.04, "band_gap_eV": 0.0, "states_at_fermi_level_per_eV_per_atom": 0.35, "unenhanced_sommerfeld_coefficient_mJ_per_K2_per_mol_of_atoms": 0.83, "density_g_per_cm3": 3.63, "volume_Å3_per_atom": 15.98, "magnetic_order": "antiferromagnetic", "kind_of_order_is_decided_in_this_method": true, "net_moment_μB_per_formula_unit": 0.0, "dimensions_of_bonding": 3, "is_polar": false, "nearest_neighbours_Å": {"P–P": 2.2, "V–P": 2.39}, "neighbours": {"V": "6 P at 2.39 Å [VP₆ octahedron, angles 86 to 94°]", "P1": "3 P (1 at 2.20 and 2 at 2.26 Å) and 1 V at 2.39 Å", "P2": "2 P at 2.20 and 2.23 Å and 2 V at 2.39 Å"}, "shortest_distances_of_other_pairs_Å": {"V–V": 3.29}, "lowest_mixture_of_other_formulas": [{"formula": "VP2", "space_group": "C2/m", "share_of_atoms": 0.6, "formation_energy_eV_per_atom": -0.66, "structure_is_from": "the Materials Project"}, {"formula": "P", "space_group": "P2/c", "share_of_atoms": 0.4, "formation_energy_eV_per_atom": -0.02, "lies_below_the_elements_reference": true}], "energy_above_that_mixture_meV_per_atom": 8}, "structure": {"cell": {"a": 9.983, "b": 3.293, "c": 5.127, "beta": 108.56}, "sites": [["V", "2a", 0, 0, 0], ["P", "4i", 0.2278, 0, 0.341], ["P", "4i", 0.4359, 0, 0.2773]], "relaxed_in": "r²SCAN", "before_relaxation": {"source": "a guess, made by putting other elements into another crystal's structure, and relaxing or resizing it with learned potentials", "space_group": "C2/m", "cell": {"a": 9.945, "b": 3.248, "c": 5.108, "beta": 108.93}, "sites": [["V", "2a", 0, 0, 0], ["P", "4i", 0.2267, 0, 0.3378], ["P", "4i", 0.4356, 0, 0.2763]]}}, "notes_on_the_results": {"notes": ["Through its 6 P, V shares edges with 2 V.", "The crystal lies 50 meV per atom above another structure of this formula, a measured one (COD 1536132) in space group C2/c. That structure has a formation energy of −0.446 eV per atom and 16.6 Å³ per atom, and is listed with 10 atoms in its primitive cell. On its own mesh of k-points, that structure's gap is 0.3 eV in r²SCAN (a full calculation may find another magnetic order, and a gap that differs by about 1 eV).", "The relaxed crystal is itself among the listed phases, one built by analogy with a form of MnP₄."]}, "run_times": {"relaxation_and_ground_state": ["The learned potential PET-OMat, first guess at the structure, which DFT may not use (5 atoms): 7 s on 4 vCPUs (Intel Xeon).", "r²SCAN single point, 3 runs (5 atoms): from 8 s (120 k-points, spin-polarised) to 14 s (576 k-points, spin-polarised, light settings) on 4 vCPUs (Intel Xeon), summing to 30 s.", "r²SCAN single point, 11 runs (spin-polarised): from 5 s (10 atoms, 288 k-points, light settings) to 23 s (10 atoms, 750 k-points) on 16 vCPUs, summing to 2.5 min.", "r²SCAN relaxation, 4 runs (spin-polarised): from 6 s (10 atoms, 240 k-points, 6 steps) to 22 s (5 atoms, 560 k-points, 7 steps) on 16 vCPUs, summing to 59 s.", "r²SCAN single point with band energies (10 atoms, 750 k-points, bands at 386 k-points, spin-polarised): 10 s on 16 vCPUs (AMD EPYC).", "Together these used 62 vCPU-minutes."]}}